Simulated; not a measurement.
{"formula": "PbO", "space_group": "Pbcm", "property": "Seebeck coefficient against doping and temperature", "of": {"carriers": "electrons"}, "method": {"name": "Boltzmann equation at a constant relaxation time, on r²SCAN's bands with spin–orbit coupling and without rVV10", "program": "The DFT code and BoltzTraP2 26.3.1"}, "notes": ["BoltzTraP2 interpolated the bands from 397 k-points that symmetry leaves distinct, and misses further points near the edges by about 2 meV.", "Each mass is that of one parabolic band with as many electrons and the same conductivity or Seebeck coefficient.", "The values without an axis are for grains of all orientations side by side.", "While one sign of carrier conducts, the coefficient depends on how the relaxation time changes with energy, and not on its length. The second set of values has scattering in proportion to the density of states, which in doped crystals missed measurements by more, nearly always falling short, and sometimes had the wrong sign.", "The highest power factor is sought among the dopings of 10¹⁷ to 10²¹ per cm³ that give the coefficient the carriers' own sign, and leave the Fermi level within 0.5 eV of the gap.", "Doping only moves the Fermi level in the static crystal's bands, which is crude at 10²¹ per cm³. Phonon drag and polarons are left out, and whether the crystal can be so doped or so heated isn't calculated.", "The remaining notes are on the crystal's structure and ground state.", "The crystal's relaxation began in space group Pca2_1 with 8 atoms in the primitive cell, and ended within 0.03 Å of the higher symmetry of space group Pbcm.", "The gap in r²SCAN+rVV10 is typically 20 to 30% too narrow, by our tests.", "With spin–orbit coupling a gap in r²SCAN+rVV10 is usually too narrow, so it needn't be nearer the real one than the gap without."], "caution": "Some of these results are doubtful; see the notes after them.", "structure": {"cell": {"a": 5.93, "b": 5.508, "c": 4.706}, "sites": [["Pb", "4d", 0.2298, 0.0109, 0.25], ["O", "4d", 0.1329, 0.407, 0.25]], "relaxed_in": "r²SCAN+rVV10", "starting_structure": "a calculated one from the Materials Project"}, "values": {"net_doping_per_cm3": [1e+18, 1e+19, 1e+20, 1e+21], "seebeck_coefficient_microvolt_per_K": {"300 K": [-491, -295, -123, -26], "600 K": [-582, -385, -196, -55], "900 K": [-635, -437, -244, -86]}, "seebeck_coefficient_with_scattering_by_density_of_states_microvolt_per_K": {"300 K": [-444, -251, -89, -5], "600 K": [-533, -337, -152, -15], "900 K": [-582, -384, -193, -29]}, "seebeck_coefficient_by_axis_microvolt_per_K": {"a": {"300 K": [-493, -297, -122, -32], "600 K": [-583, -385, -197, -67], "900 K": [-640, -442, -250, -104]}, "b": {"300 K": [-485, -290, -124, -30], "600 K": [-583, -386, -199, -60], "900 K": [-638, -440, -248, -91]}, "c": {"300 K": [-493, -298, -122, -20], "600 K": [-582, -385, -195, -44], "900 K": [-631, -433, -238, -70]}}, "conductivity_over_relaxation_time_1e18_per_ohm_m_s": {"300 K": [0.069, 0.68, 6.6, 58], "600 K": [0.066, 0.66, 6.5, 55], "900 K": [0.063, 0.63, 6.2, 52]}, "conductivity_over_relaxation_time_by_axis_1e18_per_ohm_m_s": {"a": {"300 K": [0.058, 0.57, 5.7, 50], "600 K": [0.056, 0.56, 5.5, 49], "900 K": [0.054, 0.54, 5.3, 48]}, "b": {"300 K": [0.054, 0.53, 5.0, 46], "600 K": [0.051, 0.51, 5.0, 45], "900 K": [0.049, 0.49, 4.9, 42]}, "c": {"300 K": [0.094, 0.94, 9.2, 77], "600 K": [0.091, 0.91, 9.0, 72], "900 K": [0.086, 0.86, 8.5, 65]}}, "fermi_level_above_the_conduction_band_bottom_eV": {"300 K": [-0.08, -0.02, 0.07, 0.34], "600 K": [-0.22, -0.1, 0.04, 0.33], "900 K": [-0.38, -0.2, -0.01, 0.31]}, "conductivity_mass_in_electron_masses": {"300 K": [0.41, 0.41, 0.42, 0.49], "600 K": [0.43, 0.43, 0.43, 0.51], "900 K": [0.45, 0.45, 0.45, 0.54]}, "seebeck_mass_in_electron_masses": {"300 K": [0.98, 0.98, 1.0, 0.87], "600 K": [1.0, 1.0, 1.0, 0.94], "900 K": [1.0, 1.0, 1.0, 1.0]}, "highest_power_factor_over_relaxation_time_1e10_W_per_m_K2_s": {"300 K": 10, "600 K": 28, "900 K": 46}, "doping_at_that_power_factor_per_cm3": {"300 K": 9e+19, "600 K": 2e+20, "900 K": 4e+20}, "seebeck_coefficient_at_that_power_factor_microvolt_per_K": {"300 K": -127, "600 K": -136, "900 K": -148}, "gap_of_these_bands_eV": 2.35}, "ground_state": {"method": "r²SCAN+rVV10", "program": "dft", "energy_above_hull_meV_per_atom": 0, "magnetic_order": "none"}, "notes_on_the_results": {"notes": ["The bands have a gap of 2.35 eV, against a gap of 2.46 eV without spin–orbit coupling.", "Within 0.3 eV of their bottom, the conduction bands have minima at a point near k = (0.5, 0.43, 0.36) (4 valleys). Here k is in the reciprocal axes of the conventional cell. Valleys with a barrier of under 15 meV between them count as one."], "on_the_method": {"known_error": "In our only tests with gaps over 1 eV in r²SCAN, on three oxides and TiCoSb, whose gaps reach 2.2 eV, it fell short of all 14 measured coefficients, typically by a third."}}, "run_times": {"this_property": ["r²SCAN single point, 2 runs (8 atoms): 5 s (72 k-points) and 8 s (240 k-points) on 4 vCPUs (AMD EPYC 9R45).", "r²SCAN single point with band energies, 3 runs (8 atoms, 72 k-points): from 6 s (bands at 15 k-points) to 11 s (bands at 91 k-points) on 4 vCPUs, summing to 27 s.", "r²SCAN single point with band energies (8 atoms, 72 k-points, bands at 49 k-points): 4 s on 16 vCPUs (AMD EPYC).", "r²SCAN+SOC single point with band energies, 4 runs (8 atoms, 72 k-points): from 10 s (bands at 54 k-points) to 31 s (bands at 244 k-points) on 16 vCPUs (AMD EPYC), summing to 74 s.", "BoltzTraP2, band interpolation and Boltzmann transport (8 atoms, 10 bands, 397 irreducible k-points): 15 s on 4 vCPUs (AMD EPYC).", "BoltzTraP2, band interpolation and search for valleys (8 atoms, 10 bands, 397 irreducible k-points): 13 s on 4 vCPUs (AMD EPYC).", "Together these used 25 vCPU-minutes."]}}